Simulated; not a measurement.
{"formula": "Sc6Ge2SeS3", "space_group": "C2/m", "property": "orbital make-up of the electronic states", "method": {"name": "r²SCAN, with Löwdin's projections of the states", "program": "our DFT code", "known_error": "In our tests on 61 crystals, our DFT code and VASP agreed within 0.05 eV on a centre and 1 point on a share nine times in ten, but another choice of orbitals often changes a share by 10 to 60% of itself, and typically moves a centre by 0.1 eV, or by 0.3 for an early metal's d and 0.7 for a metal's p."}, "notes": ["Our DFT code projects the states on free atoms' orbitals, made orthogonal by Löwdin's method, and our own script averages over energy, so counts and shares are approximate.", "A shell's centre is the mean energy of the middle 80% of its filled states, over all its element's atoms, and its marks are the means around their 10% and 90% points. Its count includes its share of the bonds, so a formally empty shell has one too.", "Energies are from the Fermi level, and states are counted down to −17 eV. A shell may have gaps between its marks, so its centre is a mean and needn't be a level. Weight in a distant band can pull a mark far out, and the centre too.", "Densities of states are of both spins, and are converged to about 5%, except beside narrow peaks and in dips. Those at the Fermi level are averaged over about 0.1 eV, so beside a steep edge they take in its tail.", "The rest of the states lies in shells that aren't named, such as most elements' outer s, or in no orbital, as between the atoms. Most metals' empty p shells aren't projected on, so their neighbours' counts and shares take in part of that weight.", "The d shell of Sc is wide enough to take in part of the neighbours' states, so its weight in the filled states and at the Fermi level can be too high.", "These states are calculated without spin–orbit coupling, which would split Se 4p."], "structure": {"cell": {"a": 16.537, "b": 3.782, "c": 7.614, "beta": 103.23}, "sites": [["Sc", "4i", 0.1664, 0, 0.5842], ["Sc", "4i", 0.1701, 0, 0.0905], ["Sc", "4i", 0.4967, 0, 0.7364], ["Ge", "4i", 0.3331, 0, 0.6659], ["Se", "2a", 0, 0, 0], ["S", "2c", 0, 0, 0.5], ["S", "4i", 0.3358, 0, 0.1641]], "relaxed_in": "r²SCAN", "starting_structure": "a calculated one from the Alexandria database"}, "values": {"filled_shells": {"Sc 3d": {"electrons_per_atom": 1.9, "centre_eV": -3.06, "lower_mark_eV": null, "upper_mark_eV": -0.5}, "Ge 4s": {"electrons_per_atom": 1.4, "centre_eV": -8.67, "lower_mark_eV": -9.3, "upper_mark_eV": -6.9}, "Ge 4p": {"electrons_per_atom": 3.4, "centre_eV": -2.12, "lower_mark_eV": -4.3, "upper_mark_eV": -1.1}, "Se 4p": {"electrons_per_atom": 4.7, "centre_eV": -4.83, "lower_mark_eV": -6.2, "upper_mark_eV": -3.6}, "S 3p": {"electrons_per_atom": 4.8, "centre_eV": -5.19, "lower_mark_eV": -6.3, "upper_mark_eV": -4.0}}, "states_at_the_fermi_level_per_eV_per_atom": 0.3, "mean_states_per_eV_per_atom_in_ranges_from_the_fermi_level": {"−1.5 to 0 eV": 0.3, "−0.3 to 0 eV": 0.28, "0 to 0.3 eV": 0.3, "0 to 1.5 eV": 0.68}, "shares_at_the_fermi_level_percent": {"Sc 3d": 82, "Ge 4p": 6, "S 3p": 4, "Se 4p": 2, "the rest": 6}, "states_at_the_fermi_level_per_eV_per_atom_of_its_element": {"Sc 3d": 0.49, "Ge 4s": 0.002, "Ge 4p": 0.11, "Se 4p": 0.063, "S 3p": 0.045}}, "ground_state": {"method": "r²SCAN", "program": "our DFT code", "energy_above_hull_meV_per_atom": 21, "magnetic_order": "none"}, "notes_on_the_results": {"notes": ["Part of Sc 3d lies far down, among the s bands, which pull its lower mark down to −8.2 eV, so that isn't given as a value.", "Within 1.5 eV of the Fermi level the density of states, per eV and atom and averaged over about 0.1 eV, is highest (1.29) at the upper end of that range. Within 1.5 eV of the Fermi level it is lowest (0.15) at −0.65 eV."]}, "run_times": {"this_property": ["Our DFT code, r²SCAN single point with density of states (12 atoms, 500 k-points, 2,916-point k-mesh for the density of states): 87 s on 16 vCPUs (AMD EPYC)."]}}